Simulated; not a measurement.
{"formula": "Cr2TiO4", "space_group": "I4_1/amd", "property": "orbital make-up of the electronic states", "method": {"name": "r²SCAN+U (U = 1 eV on Cr and 1.4 eV on Ti), with Löwdin's projections of the states", "program": "our DFT code", "known_error": "In our tests on eleven compounds of Cr to Ni, VASP's U, which acts on other orbitals than our DFT code's, gave the d states 1 to 9 points more of the valence edge, in one made the lowest empty state another band's, and moved the d states' centre up by up to 0.4 eV and the anion's p down by up to 0.6 in the five where those were compared, while another choice of orbitals often changes a share by 10 to 60% of itself."}, "notes": ["Our DFT code projects the states on free atoms' orbitals, made orthogonal by Löwdin's method, and our own script averages over energy, so counts and shares are approximate.", "A shell's centre is the mean energy of the middle 80% of its filled states, over all its element's atoms, and its marks are the means around their 10% and 90% points. Its count includes its share of the bonds, so a formally empty shell has one too.", "What a shell has below the lowest energy that is counted, as in the 2s bands of N, O and F, is left out, so its count can be short.", "Energies are from the valence-band top, and states are counted down to −12 eV. A shell may have gaps between its marks, so its centre is a mean and needn't be a level. Weight in a distant band can pull a mark far out, and the centre too.", "The U lowers the filled states of the shell that it acts on and raises the empty ones, so these figures depend on its size.", "The shares of the highest filled and the lowest empty state are means over any states that are degenerate with them. Those within 0.3 eV can differ, since a flatter band nearby can outweigh that state.", "The rest of the states lies in shells that aren't named, such as most elements' outer s, or in no orbital, as between the atoms. Most metals' empty p shells aren't projected on, so their neighbours' counts and shares take in part of that weight.", "The remaining notes are on the crystal's structure and ground state.", "In our tests on oxides, the gap in r²SCAN with a U missed measured ones by 0.5 eV on average, and was about as often too wide as too narrow.", "r²SCAN+U can choose the wrong magnetic order, or give one to a crystal that really has none."], "caution": "The crystal's structure or ground state is in some doubt; see the notes after the results.", "structure": {"origin_choice": 2, "cell": {"a": 5.754, "c": 10.396}, "sites": [["Cr", "8c", 0, 0, 0], ["Ti", "4b", 0, 0.25, 0.375], ["O", "16h", 0, 0.0107, 0.7263]], "relaxed_in": "r²SCAN+U (U = 1 eV on Cr and 1.4 eV on Ti)", "starting_structure": "a calculated one from the Open Quantum Materials Database"}, "values": {"filled_shells": {"Cr 3d": {"electrons_per_atom": 4.4, "centre_eV": -1.81, "lower_mark_eV": -5.5, "upper_mark_eV": -0.5}, "Ti 3d": {"electrons_per_atom": 2.0, "centre_eV": -5.0, "lower_mark_eV": -6.3, "upper_mark_eV": -1.7}, "O 2p": {"electrons_per_atom": 5.0, "centre_eV": -4.72, "lower_mark_eV": -6.1, "upper_mark_eV": -2.8}}, "shares_within_0.3_eV_of_the_valence_band_top_percent": {"Cr 3d": 78, "O 2p": 11, "Ti 3d": 2, "the rest": 9}, "shares_within_0.3_eV_of_the_conduction_band_bottom_percent": {"Ti 3d": 60, "Cr 3d": 32, "O 2p": 4, "the rest": 3}, "shares_of_the_highest_filled_state_percent": {"Cr 3d": 75, "O 2p": 14, "Ti 3d": 2, "the rest": 9}, "shares_of_the_lowest_empty_state_percent": {"Ti 3d": 63, "Cr 3d": 34, "O 2p": 2, "the rest": 1}}, "ground_state": {"method": "r²SCAN+U", "program": "our DFT code", "energy_above_hull_meV_per_atom": 113, "magnetic_order": "antiferromagnetic"}, "notes_on_the_results": {"notes": ["The remaining notes are on the crystal's structure and ground state.", "The lowest calculated mixture of competing phases rests on the fitted energy of Cr, with which that metal's compounds are usually off by 0.1 eV for each of its atoms, and seldom by over 0.3. Alloys and other metal-rich compounds of Cr are left out in r²SCAN+U, and one of them might lower the mixture.", "In its magnetic order, a distortion shifts atoms by up to 0.02 Å, which is averaged out in the structure that is given.", "The electrons with a U may settle in several states, and this is the lowest that a search found in this cell."]}, "run_times": {"this_property": ["Our DFT code, r²SCAN+U single point with density of states (28 atoms, 75 k-points, 600-point k-mesh for the density of states, spin-polarised): 2.6 min on 16 vCPUs (AMD EPYC)."]}}